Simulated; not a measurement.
{"formula": "V2O3(OH)", "space_group": "Pm", "property": "orbital make-up of the electronic states", "method": {"name": "r²SCAN+U (U = 1 eV on V), with Löwdin's projections of the states", "program": "our DFT code", "known_error": "In our tests on eleven compounds of Cr to Ni, VASP's U, which acts on other orbitals than our DFT code's, gave the d states 1 to 9 points more of the valence edge, in one made the lowest empty state another band's, and moved the d states' centre up by up to 0.4 eV and the anion's p down by up to 0.6 in the five where those were compared, while another choice of orbitals often changes a share by 10 to 60% of itself."}, "notes": ["Our DFT code projects the states on free atoms' orbitals, made orthogonal by Löwdin's method, and our own script averages over energy, so counts and shares are approximate.", "A shell's centre is the mean energy of the middle 80% of its filled states, over all its element's atoms, and its marks are the means around their 10% and 90% points. Its count includes its share of the bonds, so a formally empty shell has one too.", "What a shell has below the lowest energy that is counted, as in the 2s bands of N, O and F, is left out, so its count can be short.", "Energies are from the valence-band top, and states are counted down to −12 eV. A shell may have gaps between its marks, so its centre is a mean and needn't be a level. Weight in a distant band can pull a mark far out, and the centre too.", "The U lowers the filled states of the shell that it acts on and raises the empty ones, so these figures depend on its size.", "The shares of the highest filled and the lowest empty state are means over any states that are degenerate with them. Those within 0.3 eV can differ, since a flatter band nearby can outweigh that state.", "The rest of the states lies in shells that aren't named, such as most elements' outer s, or in no orbital, as between the atoms. Most metals' empty p shells aren't projected on, so their neighbours' counts and shares take in part of that weight.", "The remaining notes are on the crystal's structure and ground state.", "In our tests on oxides, the gap in r²SCAN with a U missed measured ones by 0.5 eV on average, and was about as often too wide as too narrow.", "r²SCAN+U can choose the wrong magnetic order, or give one to a crystal that really has none."], "caution": "The crystal's structure or ground state is in some doubt; see the notes after the results.", "structure": {"cell": {"a": 4.486, "b": 2.977, "c": 4.771, "beta": 93.34}, "sites": [["V", "1a", 0, 0, 0], ["V", "1b", 0.4653, 0.5, 0.5359], ["O", "1a", 0.2386, 0, 0.7129], ["O", "1a", 0.7104, 0, 0.3669], ["O", "1b", 0.183, 0.5, 0.2125], ["O", "1b", 0.7548, 0.5, 0.8573], ["H", "1a", 0.8955, 0, 0.4866]], "relaxed_in": "r²SCAN+U (U = 1 eV on V)", "starting_structure": "a calculated one from the Materials Project"}, "values": {"filled_shells": {"V 3d": {"electrons_per_atom": 3.0, "centre_eV": -3.08, "lower_mark_eV": -6.3, "upper_mark_eV": -0.3}, "O 2p": {"electrons_per_atom": 4.9, "centre_eV": -4.54, "lower_mark_eV": -6.9, "upper_mark_eV": -2.6}, "H 1s": {"electrons_per_atom": 0.3, "centre_eV": -7.99, "lower_mark_eV": -8.3, "upper_mark_eV": -5.8}}, "shares_within_0.3_eV_of_the_valence_band_top_percent": {"V 3d": 82, "O 2p": 17, "the rest": 1}, "shares_within_0.3_eV_of_the_conduction_band_bottom_percent": {"V 3d": 87, "O 2p": 11, "the rest": 1}, "shares_of_the_highest_filled_state_percent": {"V 3d": 85, "O 2p": 13, "the rest": 1}, "shares_of_the_lowest_empty_state_percent": {"V 3d": 94, "O 2p": 5, "the rest": 1}, "other_spins_edge_below_the_valence_band_top_eV": 2.0, "other_spins_edge_above_the_conduction_band_bottom_eV": 1.19, "top_and_bottom_have_opposite_spins": false}, "ground_state": {"method": "r²SCAN+U", "program": "our DFT code", "energy_above_hull_meV_per_atom": 30, "magnetic_order": "ferromagnetic"}, "notes_on_the_results": {"notes": ["The remaining notes are on the crystal's structure and ground state.", "Another structure of this formula, one built by analogy in space group Pmc2_1, lies 27 meV per atom below the crystal.", "The gap depends on the magnetic order: on the k-points of the final runs in r²SCAN+U, an order with opposed spins at +16.7 meV per V has a gap about 0.4 eV wider than the given order's.", "The electrons with a U may settle in several states, and this is the lowest that a search found in this cell."]}, "run_times": {"this_property": ["Our DFT code, r²SCAN+U single point with density of states (7 atoms, 420 k-points, 2,964-point k-mesh for the density of states, spin-polarised): 52 s on 16 vCPUs (Intel Xeon)."]}}